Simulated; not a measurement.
{"formula": "ScPdIn2", "space_group": "Cmcm", "property": "relaxed structure and formation energy", "method": {"name": "r²SCAN", "program": "dft", "known_error": "On alloys and other crystals with few anions or none in our tests, it missed measured formation enthalpies by 0.05 eV per atom and volumes by 1.5% on average. Its competing phases and elements may have used any of our builds. Put on one zero, their energies agreed within 0.13 meV per atom in nine of ten, but about one magnetic run in fifty ended in another state."}, "notes": ["A learned potential took the relaxation's first steps, and DFT finished it. No distortion of lower symmetry was looked for, except any that an order of spins or orbitals brings, so the crystal may be unstable against one.", "The hull is built from a list of measured and predicted phases of these elements, in the same method. Most of those were relaxed by a learned potential and then loosely by DFT, which in a few left the potential's cell as it was.", "In our tests the cohesive energies of 22 transition metals missed by 0.4 eV per atom on average, and a compound carries its elements' errors in proportion.", "The states at the Fermi level are averaged over about 0.1 eV.", "The formation energy is relative to hcp Sc (ferromagnetic in r²SCAN, unlike the real metal; the moments lower that metal by about 40 meV per Sc atom), fcc Pd (ferromagnetic in r²SCAN, unlike the real metal; the moments lower that metal by about 10 meV per Pd atom) and tetragonal In."], "structure": {"cell": {"a": 4.37, "b": 10.275, "c": 7.318}, "sites": [["Sc", "4c", 0, 0.0728, 0.25], ["Pd", "4c", 0, 0.7941, 0.25], ["In", "8f", 0, 0.3636, 0.0454]], "relaxed_in": "r²SCAN", "before_relaxation": {"source": "a calculated one from the Alexandria database", "space_group": "Cmcm", "cell": {"a": 4.414, "b": 10.333, "c": 7.353}, "sites": [["Sc", "4c", 0, 0.074, 0.25], ["Pd", "4c", 0, 0.7953, 0.25], ["In", "8f", 0, 0.3641, 0.0449]]}}, "values": {"formation_energy_eV_per_atom": -0.635, "energy_above_hull_meV_per_atom": 38, "cohesive_energy_eV_per_atom": 3.87, "band_gap_eV": 0.0, "states_at_fermi_level_per_eV_per_atom": 0.41, "unenhanced_sommerfeld_coefficient_mJ_per_K2_per_mol_of_atoms": 0.96, "density_g_per_cm3": 7.7, "volume_Å3_per_atom": 20.54, "magnetic_order": "none", "dimensions_of_bonding": 3, "is_polar": false, "nearest_neighbours_Å": {"Pd–In": 2.7, "Sc–Pd": 2.86}, "neighbours": {"Sc": "3 Pd (1 at 2.86 and 2 at 3.15 Å) and 10 In (4 at 3.14, 2 at 3.34 and 4 at 3.41 Å)", "Pd": "6 In (2 at 2.70 and 4 at 2.74 Å) and 3 Sc (1 at 2.86 and 2 at 3.15 Å)", "In": "3 Pd (1 at 2.70 and 2 at 2.74 Å), 4 In (1 at 2.88, 1 at 2.99 and 2 at 3.27 Å) and 5 Sc (2 at 3.14, 1 at 3.34 and 2 at 3.41 Å)"}, "shortest_distances_of_other_pairs_Å": {"Sc–Sc": 3.95}, "lowest_mixture_of_other_formulas": [{"formula": "Sc3Pd2In4", "space_group": "P-6", "share_of_atoms": 0.75, "formation_energy_eV_per_atom": -0.724, "structure_is_by_analogy": true}, {"formula": "Pd3In7", "space_group": "Im-3m", "share_of_atoms": 0.167, "formation_energy_eV_per_atom": -0.458, "structure_is_from": "the Materials Project"}, {"formula": "Pd2In3", "space_group": "P-3m1", "share_of_atoms": 0.083, "formation_energy_eV_per_atom": -0.556, "structure_is_from": "the Materials Project"}], "energy_above_that_mixture_meV_per_atom": 30}, "notes_on_the_results": {"notes": ["The crystal lies 38 meV per atom above another structure of this formula, one built by analogy with a form of TbPdIn₂, in space group I4mm. That structure has a formation energy of −0.673 eV per atom and 20.1 Å³ per atom, and is listed with 40 atoms in its primitive cell. On its own mesh of k-points, that structure's gap is zero in r²SCAN.", "No lower state came from starting with parallel or opposed spins."]}, "run_times": {"relaxation_and_ground_state": ["The learned potential PET-MAD, first guess at the structure, which DFT may not use (8 atoms): 13 s on 4 vCPUs (AMD EPYC).", "r²SCAN single point, 8 runs (8 atoms): from 11 s (72 k-points, spin-polarised) to 23 s (240 k-points, spin-polarised, light settings) on 4 vCPUs (AMD EPYC), summing to 2.2 min.", "r²SCAN single point, 4 runs (16 atoms, spin-polarised, light settings): from 9 s (120 k-points) to 23 s (128 k-points) on 16 vCPUs (AMD EPYC), summing to 58 s.", "r²SCAN relaxation (8 atoms, 240 k-points, 5 steps): 9 s on 16 vCPUs (AMD EPYC).", "r²SCAN single point with band energies (8 atoms, 288 k-points, bands at 244 k-points): 11 s on 16 vCPUs (AMD EPYC).", "Together these used 31 vCPU-minutes."]}}